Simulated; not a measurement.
{"material": "amorphous NdTaO₄ on GaN", "family": "amorphous insulators on GaN and silicon carbide", "design": {"channel": "GaN", "host": "Ta", "guest": "Nd", "share": 0.5, "nitrogen": 0}, "what": "one cell of amorphous NdTaO₄", "formula": "Nd16Ta16O64", "method": "Quenched from the melt with the learned potential PET-MAD, which also gave the vibrations, and relaxed with its cell in r²SCAN (our DFT code). The gap with vibrations is from one snapshot, so its difference from the gap at rest is noisy. A gap is at Γ. It passes over one filled level for every 20 anions, and up to as many empty ones that are spread over fewer than ten atoms. The optical permittivity is from r²SCAN in VASP.", "check_against_measurements": {"summary": "Barriers for holes were compared with 18 photoemission values from three groups, mostly of simple oxides on GaN. A change of insulator within one group's values was 0.63 eV off, against 1.03 eV for predicting no change, but among the metal oxides alone it was hardly better than predicting no change. Barriers for electrons failed the same check (1.6 eV off, no better than no change), and oxynitrides, the interface's own dipole and the other properties are unchecked.", "properties": {"barrier for holes": {"bar": "missed, with an error in a change of 0.63 eV, where 0.5 was allowed and predicting no change gives 1.03", "least_change_taken_as_resolved": "0.65 eV"}}, "failed": {"barrier for electrons": "an error in a change of 1.63 eV, against a bar of 0.50 and 1.60 for predicting no change"}}, "known_limit": "Against 12 measured cases on GaN and SiC, ten of this method's conduction edges were within about 0.8 eV, as often high as low. MgO's was about 3 eV too low, and that of an oxide of Al and Ti 1.5 eV too high. So a change in the barrier for electrons between insulators was no better than predicting none. Where our DFT code holds a lanthanide's 4f shell in the core, it uses pslibrary's PAW files with an added f projector. That projector was set by agreement with VASP, so a repeat in VASP isn't wholly independent.", "caveats": ["The learned potential treated Nd as La. DFT has Nd with its 4f shell in the core, so the edges leave out any 4f levels.", "By our own rule, a cell is partly crystallised if its cations' strongest Bragg peak is over half a perfect crystal's. Glassy ones have 0.15 to 0.4 of it, and some lie between.", "The hybrid's gaps of these glasses can miss those of real films by about 2 eV either way. Silica's is 9.9 eV against a measured 8.9 (Afanas'ev and Stesmans, 2000), and MgO's barriers on GaN are 2.3 eV for holes and 0.1 for electrons, against a measured 1.2 and 2.8 (Supardan and colleagues, 2019)."], "quench_ps": 13.8, "partly_crystallised": false, "density_g_cm3": 6.996, "optical_permittivity_zz": 3.963, "gap_ev": {"r2scan": 4.469, "hse06": 5.533, "dielectric_dependent_pbe0": 6.318, "dielectric_dependent_pbe0_with_vibrations": 6.038}, "cations": {"Nd": {"anions_around": 7.25, "median_bond_angstrom": 2.435}, "Ta": {"anions_around": 5.312, "median_bond_angstrom": 1.933}}, "largest_force_left_ev_angstrom": 0.04, "structure_from_learned_potential": {"lattice_angstrom": [[11.56, 0.0, 0.0], [0.0, 11.56, 0.0], [0.0, 0.0, 11.56]], "sites_fractional": [["O", 0.4975, 0.192, 0.4239], ["Ta", 0.8994, 0.682, 0.7968], ["O", 0.9622, 0.4118, 0.1478], ["O", 0.7936, 0.4419, 0.9803], ["Ta", 0.322, 0.0088, 0.2561], ["Ta", 0.6145, 0.087, 0.4525], ["O", 0.3056, 0.8138, 0.624], ["O", 0.6611, 0.1318, 0.2826], ["O", 0.1966, 0.9627, 0.1578], ["O", 0.4577, 0.0439, 0.169], ["Nd", 0.5864, 0.8689, 0.1889], ["O", 0.7672, 0.3704, 0.3127], ["Ta", 0.7979, 0.3869, 0.1499], ["O", 0.2633, 0.3997, 0.4645], ["Ta", 0.912, 0.7794, 0.311], ["Nd", 0.381, 0.1284, 0.887], ["Nd", 0.0254, 0.6017, 0.059], ["O", 0.0282, 0.5986, 0.8454], ["Nd", 0.6609, 0.3181, 0.8948], ["O", 0.9425, 0.158, 0.6441], ["O", 0.5937, 0.1292, 0.8472], ["Nd", 0.0472, 0.1869, 0.0365], ["O", 0.7535, 0.9622, 0.7298], ["O", 0.9112, 0.9484, 0.3296], ["O", 0.3188, 0.5319, 0.675], ["O", 0.5433, 0.4855, 0.9186], ["O", 0.6397, 0.7001, 0.5423], ["O", 0.8723, 0.6154, 0.6348], ["O", 0.0156, 0.7463, 0.1979], ["O", 0.3571, 0.6349, 0.4389], ["Nd", 0.2683, 0.1838, 0.4843], ["O", 0.7636, 0.7649, 0.2534], ["O", 0.0128, 0.9665, 0.0019], ["O", 0.1202, 0.6222, 0.6122], ["O", 0.6049, 0.9378, 0.3792], ["O", 0.9656, 0.7784, 0.4764], ["O", 0.8594, 0.1513, 0.9011], ["O", 0.7694, 0.9826, 0.1331], ["Ta", 0.3016, 0.4086, 0.0634], ["Ta", 0.814, 0.0716, 0.2605], ["Nd", 0.2152, 0.6789, 0.7955], ["Nd", 0.5015, 0.2448, 0.2133], ["O", 0.9729, 0.4391, 0.4985], ["O", 0.3044, 0.1725, 0.2803], ["O", 0.4073, 0.447, 0.1811], ["Ta", 0.6888, 0.5857, 0.638], ["O", 0.3154, 0.085, 0.6866], ["Ta", 0.4296, 0.4741, 0.7989], ["Ta", 0.1688, 0.9219, 0.9965], ["O", 0.7308, 0.6397, 0.7946], ["O", 0.534, 0.9892, 0.5733], ["O", 0.8631, 0.7222, 0.9554], ["O", 0.1642, 0.757, 0.99], ["O", 0.5527, 0.519, 0.6915], ["O", 0.2058, 0.5396, 0.1231], ["Ta", 0.9894, 0.6003, 0.5032], ["Nd", 0.3543, 0.6564, 0.2174], ["O", 0.3168, 0.993, 0.4222], ["O", 0.8917, 0.6132, 0.3646], ["O", 0.3532, 0.9154, 0.9701], ["Nd", 0.4579, 0.8194, 0.471], ["O", 0.7165, 0.4699, 0.53], ["O", 0.7331, 0.537, 0.1645], ["O", 0.1113, 0.9888, 0.5747], ["O", 0.2991, 0.4854, 0.9107], ["O", 0.5003, 0.9303, 0.7899], ["Nd", 0.9164, 0.963, 0.5648], ["O", 0.6768, 0.2843, 0.0956], ["O", 0.8145, 0.3468, 0.7352], ["O", 0.6343, 0.8407, 0.9618], ["O", 0.5371, 0.6926, 0.298], ["O", 0.1776, 0.8974, 0.8117], ["O", 0.44, 0.3192, 0.7822], ["Ta", 0.9233, 0.2384, 0.7813], ["O", 0.9397, 0.8269, 0.7517], ["Nd", 0.8222, 0.9368, 0.9355], ["O", 0.9019, 0.1875, 0.1978], ["Ta", 0.6132, 0.0345, 0.7157], ["O", 0.7937, 0.0976, 0.4403], ["O", 0.2008, 0.0872, 0.9536], ["O", 0.6629, 0.1571, 0.6071], ["O", 0.054, 0.2884, 0.8564], ["Ta", 0.4721, 0.8183, 0.9166], ["Nd", 0.6737, 0.6215, 0.9955], ["Ta", 0.2318, 0.9487, 0.669], ["Nd", 0.6834, 0.5784, 0.35], ["O", 0.4776, 0.7252, 0.0599], ["Nd", 0.097, 0.3776, 0.3134], ["O", 0.3842, 0.85, 0.268], ["O", 0.0906, 0.2253, 0.4151], ["O", 0.1277, 0.5788, 0.4013], ["O", 0.4033, 0.2783, 0.0228], ["Nd", 0.8274, 0.2999, 0.5098], ["O", 0.1844, 0.311, 0.1154], ["Ta", 0.2526, 0.5484, 0.5199], ["O", 0.4227, 0.6918, 0.8308]]}, "structure_after_r2scan": {"lattice_angstrom": [[11.326, -0.014, 0.222], [-0.014, 11.114, 0.157], [0.222, 0.157, 11.748]], "sites_fractional": [["O", 0.4907, 0.1563, 0.4277], ["Ta", 0.9084, 0.684, 0.7855], ["O", 0.964, 0.43, 0.101], ["O", 0.7775, 0.4241, 0.9702], ["Ta", 0.3202, 0.9899, 0.2758], ["Ta", 0.6217, 0.0686, 0.4588], ["O", 0.3202, 0.8068, 0.6026], ["O", 0.6892, 0.1749, 0.3225], ["O", 0.1977, 0.9487, 0.174], ["O", 0.4639, 0.0256, 0.1959], ["Nd", 0.5834, 0.8471, 0.1981], ["O", 0.8296, 0.3934, 0.2978], ["Ta", 0.7952, 0.3865, 0.1334], ["O", 0.2536, 0.3702, 0.5237], ["Ta", 0.937, 0.794, 0.2886], ["Nd", 0.3636, 0.1112, 0.8447], ["Nd", 0.0655, 0.6094, 0.0325], ["O", 0.037, 0.5981, 0.8334], ["Nd", 0.6103, 0.3037, 0.9301], ["O", 0.92, 0.1767, 0.6466], ["O", 0.5786, 0.1309, 0.8322], ["Nd", 0.0311, 0.2176, 0.0121], ["O", 0.765, 0.9507, 0.7527], ["O", 0.9448, 0.9672, 0.2737], ["O", 0.3058, 0.5426, 0.6983], ["O", 0.5312, 0.4965, 0.9309], ["O", 0.6646, 0.673, 0.5409], ["O", 0.8823, 0.6209, 0.6251], ["O", 0.0329, 0.753, 0.167], ["O", 0.3901, 0.59, 0.4598], ["Nd", 0.1999, 0.1896, 0.458], ["O", 0.7825, 0.7714, 0.2523], ["O", 0.0012, 0.9895, 0.0145], ["O", 0.1259, 0.6335, 0.6038], ["O", 0.6083, 0.9268, 0.3746], ["O", 0.9719, 0.796, 0.4562], ["O", 0.8278, 0.1654, 0.8953], ["O", 0.7406, 0.9985, 0.143], ["Ta", 0.3019, 0.3897, 0.085], ["Ta", 0.8191, 0.08, 0.2536], ["Nd", 0.2091, 0.7259, 0.7666], ["Nd", 0.4963, 0.2303, 0.2366], ["O", 0.9706, 0.4501, 0.496], ["O", 0.2947, 0.1613, 0.2848], ["O", 0.4017, 0.4222, 0.2099], ["Ta", 0.698, 0.5442, 0.642], ["O", 0.3521, 0.1041, 0.6473], ["Ta", 0.4127, 0.4874, 0.8174], ["Ta", 0.1625, 0.9422, 0.0178], ["O", 0.7407, 0.6261, 0.7887], ["O", 0.5609, 0.9481, 0.5837], ["O", 0.8659, 0.7367, 0.9387], ["O", 0.1605, 0.7859, 0.958], ["O", 0.5461, 0.5169, 0.702], ["O", 0.2047, 0.534, 0.1528], ["Ta", 0.0015, 0.6137, 0.4986], ["Nd", 0.3561, 0.6258, 0.2582], ["O", 0.2884, 0.9899, 0.4395], ["O", 0.9352, 0.6154, 0.3419], ["O", 0.3482, 0.9347, 0.9829], ["Nd", 0.4941, 0.7763, 0.4832], ["O", 0.7122, 0.4434, 0.5139], ["O", 0.7166, 0.5343, 0.1579], ["O", 0.1131, 0.0278, 0.5777], ["O", 0.2831, 0.4758, 0.9408], ["O", 0.4972, 0.9213, 0.8027], ["Nd", 0.9248, 0.9655, 0.5859], ["O", 0.6608, 0.2825, 0.1172], ["O", 0.7794, 0.385, 0.7248], ["O", 0.6253, 0.8347, 0.9796], ["O", 0.5541, 0.6724, 0.3085], ["O", 0.2258, 0.9389, 0.7725], ["O", 0.4217, 0.3244, 0.8073], ["Ta", 0.8847, 0.2668, 0.7749], ["O", 0.9817, 0.8223, 0.7282], ["Nd", 0.8115, 0.9472, 0.9543], ["O", 0.8862, 0.2046, 0.163], ["Ta", 0.6201, 0.0183, 0.7197], ["O", 0.8119, 0.0545, 0.4366], ["O", 0.1933, 0.1026, 0.9586], ["O", 0.6723, 0.1408, 0.604], ["O", 0.0223, 0.3132, 0.8367], ["Ta", 0.4561, 0.8151, 0.9401], ["Nd", 0.6817, 0.6181, 0.9818], ["Ta", 0.2653, 0.9685, 0.6163], ["Nd", 0.7222, 0.5769, 0.352], ["O", 0.4519, 0.7241, 0.0827], ["Nd", 0.0459, 0.4223, 0.2875], ["O", 0.3799, 0.8282, 0.3067], ["O", 0.0268, 0.2434, 0.3863], ["O", 0.1594, 0.5714, 0.4034], ["O", 0.4131, 0.2679, 0.0373], ["Nd", 0.841, 0.2823, 0.4808], ["O", 0.1693, 0.3003, 0.1265], ["Ta", 0.2589, 0.5315, 0.5388], ["O", 0.3981, 0.6911, 0.8524]]}, "run_times": ["r²SCAN and HSE06 on the channel's crystal in our DFT code (4 atoms): 11 s on 16 vCPUs (Intel Xeon).", "melt, quench and vibrations of the glass with PET-MAD, 6 runs (96 atoms): 1,132 to 1,671 s each on 4 vCPUs (AMD EPYC, Intel Xeon).", "r²SCAN relaxation of the glass in our DFT code, 6 runs (96 atoms): 250 to 911 s each on 16 vCPUs (AMD EPYC, Intel Xeon).", "levels of the glass in our DFT code, once with HSE06 and twice with dielectric-dependent PBE0, 6 runs (96 atoms): 304 to 389 s each on 16 vCPUs (Intel Xeon).", "melt and quench of the insulator on the channel with PET-MAD, 10 runs (279 atoms): 977 to 1,792 s each on 16 vCPUs (AMD EPYC).", "r²SCAN relaxation of the stack in our DFT code, 10 runs (369 atoms): 523 to 951 s each on 16 vCPUs (AMD EPYC, Intel Xeon)."]}